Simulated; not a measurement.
{"formula": "Sr2SmSbO6", "space_group": "P2_1/c", "property": "point defect", "of": {"defect": "Zr on Sm's site"}, "method": {"name": "DD-RSH-CAM supercell at one k-point, with the atoms held where r²SCAN left them after a search in PBEsol, and corrected for its size", "program": "Our DFT code for the hybrid's energies, with VASP 6.6.1 for the search and the defect's orbitals, our DFT code for the band gap and the permittivities, and pydefect 0.10.1 for the correction", "known_error": "Seventeen donors' levels were 0.19 eV from measured ones on average, but the six deeper than 0.1 eV were 0.4 off and the worst 1.7. Those checks against measurement, and any on this hybrid's levels in the notes, took its energies from VASP, and weren't repeated with our DFT code's, which are used here."}, "notes": ["Charges from +1 to −3 were calculated, in a supercell of 80 atoms whose images lie 11.7 Å apart. There, at one mean-value k-point, away from Γ, VASP relaxed 19 defect structures with PBEsol, and then, with r²SCAN, the best at each charge that the defect held. A relaxation stops, often at its first step in the second functional, once it is predicted to gain under 4 meV more in the first or 8 meV in the second, and that gain is counted. One that runs out of steps may have up to 50 meV left. The size correction (after Kumagai and Oba) uses a static permittivity of 15.8 to 18.6 by axis.", "Where Zr has a partly filled d or f shell, its levels are less sure, since its structures and spins come from semilocal functionals, and a hybrid too can misplace such a shell.", "Each charge's spin was chosen at a k-point that splits degenerate levels, and in PBEsol unless another came close there, so a higher one may be the true one. Only the nearest neighbours are listed, so longer bonds may be left out.", "In our tests on nine oxides of Zn, Cd or main-group metals, DD-RSH-CAM's gap was always wider than the measured one, by 0.7 eV on average. So this gap may be too wide, and levels may lie nearer one edge or both than is given.", "The remaining notes are on the crystal's structure and ground state.", "Sm is calculated as trivalent, with its 4f electrons held in the core, so their moment and levels are left out. Its PAW file is pslibrary's, regenerated with an added f projector that was set by agreement with VASP.", "Sm's empty 4f level may really lie below the conduction band, and narrow the gap.", "The gap in r²SCAN is usually too narrow, unless a real 4f level lies inside it.", "The ground state's values with spin–orbit coupling are our DFT code's without it, plus the changes that VASP finds in r²SCAN, since our DFT code can't add it with our PAW files that hold 4f electrons in the core."], "caution": "Some of these results are doubtful; see the notes after them.", "structure": {"cell": {"a": 5.859, "b": 5.948, "c": 10.159, "beta": 124.89}, "sites": [["Sr", "4e", 0.2602, 0.0388, 0.7503], ["Sm", "2a", 0, 0, 0], ["Sb", "2d", 0.5, 0, 0.5], ["O", "4e", 0.1845, 0.0268, 0.2691], ["O", "4e", 0.2714, 0.6933, 0.0429], ["O", "4e", 0.3582, 0.2276, 0.0473]], "relaxed_in": "r²SCAN", "starting_structure": "a calculated one from the Materials Project"}, "values": {"host_band_gap_eV": 7.16, "stable_charges": null, "transition_levels": [{"charges": "+1/-1", "above_valence_band_eV": 5.69, "below_conduction_band_eV": 1.47}, {"charges": "-1/-3", "above_valence_band_eV": null, "below_conduction_band_eV": null}]}, "ground_state": {"method": "r²SCAN", "program": "our DFT code", "energy_above_hull_meV_per_atom": 0, "magnetic_order_without_4f_moments": "none"}, "notes_on_the_results": {"notes": ["VASP then ran DD-RSH-CAM on six of the defect's structures and on the perfect cell, with the atoms held. Those are the states that were stable in r²SCAN or might become so, with any other spin that lay lowest in PBEsol but that neither of the two could hold, and the hybrid hasn't tested any other charge. The valence-band top is the perfect cell's highest level, moved by r²SCAN's step from its k-point to the true top, and the gap of 7.2 eV is DD-RSH-CAM's by our DFT code. These values leave out spin–orbit coupling, which hardly changes the ground state's gap. The 4f electrons of Sm are held in the core, so any band edge, level or trapping that they would bring is left out. DD-RSH-CAM's share of exact exchange falls from 100% at short range to 27% at long range, which is the inverse of the crystal's electronic permittivity, and is half way between at 0.3 Å. Our DFT code then ran each of VASP's DD-RSH-CAM supercells again, with its own PAW files, starting from VASP's spins, and sought no other spin. The hybrid's energies and forces, the potentials for its size corrections and the perfect cell's levels are all our DFT code's. VASP's runs give only the shapes and heights of the defect's orbitals, which decide whether a state counts, and the atoms' shares of the spin.", "The study in r²SCAN has these doubts. At a charge of 0 the electron is loosely trapped. In our tests such ones came out up to 1.1 eV deeper than in HSE06, so that charge's energy and levels aren't settled. At a charge of −3, but for the move of the conduction-band bottom to HSE06's, electrons are bound hardly more deeply than in the perfect crystal, if at all, and may lie on the host. So that charge isn't counted. Whether a charge more negative than −1 is stable isn't known, since that turns on an energy that this method can't give. The hybrid ran only on its structures, so a level beside a charge of −3 isn't settled here either.", "As the Fermi level rises through the gap, the defect's charge seems to go from +1 to −1, then −3. (+1/−1) lies 5.69 eV above the valence-band top and 1.47 eV below the conduction-band bottom. It takes more than one electron at once (negative U), and there the charge 0 lies 0.50 eV higher. (−1/−3) isn't settled, and came out 6.02 eV above the valence-band top and 1.15 eV below the conduction-band bottom. It takes more than one electron at once (negative U), and there the charge −2 lies 0.53 eV higher.", "Counting from the valence-band top, the study from r²SCAN's energies, in HSE06's gap of 5.6 eV, has (+1/0) at 4.35 eV; (0/−1) unsettled at 4.83 eV; (−1/−3) at 4.87 eV. That puts (+1/0) 1.28 eV and (−1/−3) 0.76 eV below HSE06's conduction-band bottom. That study's energy at a charge of 0 isn't plain r²SCAN's, whose self-interaction tends to spread a carrier. The trapped electron's energy is taken from its orbital, as calculated in the same structure without that carrier. Not all of that study's levels are settled.", "At a charge of +1, it has 6 O at 2.14 Å, where Sm had 6 O at 2.30 Å. At a charge of −1, it has 6 O at 1.91 to 2.19 Å, where Sm had 6 O at 2.30 Å. At a charge of −3, it has 6 O at 1.93 to 2.21 Å, where Sm had 6 O at 2.30 Å.", "At a charge of −1, DD-RSH-CAM leaves a force of 1.5 eV/Å, net of any in the perfect cell, on an atom, so that state might gain up to some tenths of an eV by relaxing. With self-interaction taken out, the study in r²SCAN traps an electron 1.28 eV from the conduction-band bottom, at a charge of 0. Methods can differ by half an eV or more on such a carrier, even on one structure.", "The remaining notes are on the crystal's structure and ground state.", "Learned potentials relaxed some other structures of this formula and put them higher, and DFT didn't calculate them, so one may still be lower."]}, "run_times": {"this_property": ["Our DFT code, r²SCAN DFPT permittivity and Born charges with their ground state (20 atoms, 36 k-points, 144-point k-mesh for the field's response in a reduced basis): 8.5 min on 4 vCPUs (AMD EPYC).", "Our DFT code, RPA@r²SCAN dielectric matrix at one q-point with its ground state (20 atoms, 2 k-points, 1,211 empty bands, 150 eV screening cutoff): 32 s on 16 vCPUs (AMD EPYC).", "Our DFT code, DD-RSH-CAM single point (20 atoms, 24 k-points): 74 s on 16 vCPUs (AMD EPYC).", "Our DFT code, DD-RSH-CAM's screened stand-in single point with band energies (20 atoms, 24 k-points, bands at 3 k-points): 3.2 min on 16 vCPUs (Intel Xeon).", "Our DFT code, r²SCAN single point (20 atoms, 36 k-points): 9 s on 4 vCPUs (Intel Xeon).", "Our DFT code, HSE06 single point with band energies (20 atoms, 24 k-points, bands at 3 k-points): 2.2 min on 16 vCPUs (Intel Xeon).", "Our DFT code, r²SCAN single point with band energies (20 atoms, 64 k-points, bands at 4 k-points): 31 s on 4 vCPUs (Intel Xeon).", "Our DFT code, r²SCAN DFPT Γ-point phonons, permittivity and Born charges with their ground state (20 atoms, 36 k-points, 144-point k-mesh for the field's response in a reduced basis): 7.5 min on 16 vCPUs (AMD EPYC).", "pydefect, finite-size charge corrections, 28 runs: 1 to 3 s each on 4 vCPUs, summing to 56 s.", "pydefect, finite-size charge corrections, 4 runs: 2 to 4 s each on 16 vCPUs (AMD EPYC), summing to 12 s.", "Our DFT code, DD-RSH-CAM single point of a supercell, 6 runs (80 atoms, 1 k-point): from 2.0 min to 8.0 min (spin-polarised) on 16 vCPUs (Intel Xeon), summing to 28 min.", "Our DFT code, DD-RSH-CAM single point of a supercell (80 atoms, 1 k-point): 9.6 min on 4 vCPUs (Intel Xeon).", "Its runs, timed or not, include those on the perfect crystal, and the semilocal search for the defect's structures."]}}